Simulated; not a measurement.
{"formula": "NiSnTe4", "space_group": "P2/m", "property": "Bader charges", "method": {"name": "r²SCAN+rVV10, with Bader's analysis of the density", "program": "our DFT code", "known_error": "In our tests on over 100 crystals, our DFT code's and VASP's mean charges of an element differed by 0.01 e in the median, and by about 0.3 e at most, in perchlorates, where our DFT code's match a calculation with all the electrons."}, "notes": ["Sites are numbered by element in the order of the structure's list, and are given only where an element's atoms differ by 0.05 e or more.", "A Bader charge is not an oxidation state: in a salt it's usually smaller, and in an alloy it also counts how the atoms share the space.", "Our own script averages the atoms' charges, and gives any maximum of the density on a bond between two like atoms of a non-metal or metalloid to those atoms.", "Electrons between the atoms, as in an electride, count as an atom's unless the density has a maximum there.", "The values leave out spin–orbit coupling."], "caution": "The crystal's structure or ground state is in some doubt; see the notes after the results.", "structure": {"cell": {"a": 5.719, "b": 3.982, "c": 7.11, "beta": 93.17}, "sites": [["Ni", "1a", 0, 0, 0], ["Sn", "1f", 0, 0.5, 0.5], ["Te", "2m", 0.317, 0, 0.336], ["Te", "2n", 0.2281, 0.5, 0.8806]], "relaxed_in": "r²SCAN+rVV10", "starting_structure": "a calculated one from the Alexandria database"}, "values": {"mean_charges_e": {"Ni": 0.11, "Sn": 0.78, "Te": -0.22}, "charges_of_unlike_sites_e": {"Te1": -0.29, "Te2": -0.15}, "mean_basin_volumes_Å3": {"Ni": 13.7, "Sn": 21.4, "Te": 31.7}}, "ground_state": {"method": "r²SCAN+rVV10", "program": "our DFT code", "energy_above_hull_meV_per_atom": 65, "magnetic_order": "none"}, "repeats": [{"of": "Bader's analysis", "report": ["The program critic2 divided VASP's r²SCAN+rVV10 density of our DFT code's structure among the atoms by Bader's method.", "Bader charges, in e, as each element's mean: Ni +0.11, Sn +0.77 and Te −0.22.", "Where an element's atoms differ, their charges by site are: Te1 −0.29 and Te2 −0.15."]}], "notes_on_the_results": {"notes": ["The remaining notes are on the crystal's structure and ground state.", "The crystal's strongest bonds, judged by their lengths, formed layers before its relaxation, and now form a three-dimensional network."]}, "run_times": {"this_property": ["Our DFT code, r²SCAN+rVV10 single point with Bader charges (6 atoms, 560 k-points): 15 s on 16 vCPUs (AMD EPYC)."]}}